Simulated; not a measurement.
{"formula": "NaLiPdF5", "space_group": "C2/c", "property": "Bader charges", "method": {"name": "r²SCAN, with Bader's analysis of the density", "program": "our DFT code", "known_error": "In our tests on over 100 crystals, our DFT code's and VASP's mean charges of an element differed by 0.01 e in the median, and by about 0.3 e at most, in perchlorates, where our DFT code's match a calculation with all the electrons."}, "notes": ["A Bader charge is not an oxidation state: in a salt it's usually smaller, and in an alloy it also counts how the atoms share the space.", "Our own script averages the atoms' charges, and gives any maximum of the density on a bond between two like atoms of a non-metal or metalloid to those atoms.", "The remaining notes are on the crystal's structure and ground state.", "r²SCAN can choose the wrong magnetic order, or give one to a crystal that really has none."], "caution": "The crystal's structure or ground state is in some doubt; see the notes after the results.", "structure": {"cell": {"a": 6.685, "b": 8.991, "c": 7.776, "beta": 114.07}, "sites": [["Na", "4e", 0, 0.0903, 0.25], ["Li", "4e", 0, 0.4447, 0.25], ["Pd", "4c", 0.25, 0.25, 0], ["F", "4e", 0, 0.8395, 0.25], ["F", "8f", 0.0182, 0.3075, 0.0788], ["F", "8f", 0.2528, 0.0562, 0.1195]], "relaxed_in": "r²SCAN", "starting_structure": "a calculated one from the Alexandria database"}, "values": {"mean_charges_e": {"Na": 0.92, "Li": 0.91, "Pd": 1.62, "F": -0.69}, "mean_basin_volumes_Å3": {"Na": 9.5, "Li": 3.0, "Pd": 12.2, "F": 16.4}}, "ground_state": {"method": "r²SCAN", "program": "our DFT code", "energy_above_hull_meV_per_atom": 28, "magnetic_order": "antiferromagnetic"}, "notes_on_the_results": {"notes": ["The remaining notes are on the crystal's structure and ground state.", "Without a U, the gap in r²SCAN of a compound with moments on an open d shell can be several times too narrow."]}, "run_times": {"this_property": ["Our DFT code, r²SCAN single point with Bader charges (32 atoms, 90 k-points, spin-polarised): 65 s on 16 vCPUs (Intel Xeon)."]}}